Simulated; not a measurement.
{"formula": "La2S3", "space_group": "Pnma", "property": "relaxed structure and ground state", "method": {"name": "r²SCAN0", "program": "dft", "in_general": "The crystal is relaxed with density functional theory in a plane-wave PAW code, using r²SCAN0, a hybrid of r²SCAN with a quarter of exact exchange, with spin. DFT starts from a learned potential's guess (PET-MAD or PET-OMat) where that lies near the starting structure, and from the starting structure too where the guess goes far. A few collinear magnetic orders are tried wherever a moment survives, and the relaxation keeps the starting symmetry unless such an order lowers it. All this is at 0 K, for perfectly ordered crystals, without zero-point energy, spin–orbit coupling, a Hubbard U or long-range dispersion forces. Here r²SCAN relaxes each crystal first and searches its magnetic orders. r²SCAN0 then relaxes it again on a coarser k-mesh, and its energy is corrected to the usual mesh by the change that r²SCAN shows between the two. In HSE06, where we tested it, that leaves an error of about 2 meV per atom in an insulator, and up to 20 in a metal. Where both functionals give a crystal no moments and a gap of over 0.15 eV, and r²SCAN shows that the coarser mesh displaces its structure, that is corrected in the same way.", "caveats": ["r²SCAN0 is meant for wide gaps. In our tests, those that it put under 5 eV were 0.8 eV too wide on average."]}, "values": {"volume_Å3_per_atom": 25.16, "density_g_per_cm3": 4.94, "formation_energy_eV_per_atom": -2.67, "band_gap_eV": 2.66, "least_direct_gap_eV": 2.66, "magnetic_order": "none"}, "structure": {"cell": {"a": 7.616, "b": 4.152, "c": 15.913}, "sites": [["La", "4c", 0.1469, 0.25, 0.2042], ["La", "4c", 0.2644, 0.25, 0.9556], ["S", "4c", 0.0116, 0.25, 0.3907], ["S", "4c", 0.1456, 0.25, 0.7805], ["S", "4c", 0.3718, 0.25, 0.567]], "relaxed_in": "r²SCAN0", "starting_structure": "a measured one from the Crystallography Open Database", "before_relaxation": {"space_group": "Pnma", "cell": {"a": 7.66, "b": 4.22, "c": 15.95}, "sites": [["La", "4c", 0.146, 0.25, 0.204], ["La", "4c", 0.265, 0.25, 0.955], ["S", "4c", 0.009, 0.25, 0.391], ["S", "4c", 0.144, 0.25, 0.779], ["S", "4c", 0.371, 0.25, 0.566]]}}, "measured": ["Measured at an unlisted temperature: a = 7.660 Å, b = 4.220 Å and c = 15.950 Å (Materials Research Bulletin 4, 227, 1969; COD 1527122). The relaxed volume is 2.4% smaller. In the measured cell, the relaxed fractional coordinates put every atom within 0.03 Å of its measured place."], "notes_on_the_results": {"notes": ["Relaxed La₂S₃: space group Pnma, 20 atoms in the primitive cell, 25.16 Å³ per atom, 4.94 g/cm³", "Neighbours: La1 has 8 S at 2.88 to 3.16 Å. La2 has 7 S at 2.88 to 3.09 Å. S1 has 5 La at 2.88 to 3.16 Å. S2 has 5 La (2 at 2.88, 1 at 2.93 and 2 at 3.05 Å). S3 has 5 La (2 at 2.92, 1 at 3.01 and 2 at 3.02 Å).", "Formation energy: −2.670 eV per atom, from double hcp La (space group P6_3/mmc) and orthorhombic S₈ (space group Fddd).", "Magnetism: no moments.", "r²SCAN had relaxed the crystal to 25.27 Å³ per atom.", "Band gap (r²SCAN0): 2.66 eV, direct, at Γ. On this structure r²SCAN's gap is 1.34 eV, and direct. r²SCAN0 is meant for wide gaps. In our tests, those that it put under 5 eV were 0.8 eV too wide on average."]}, "run_times": {"this_calculation": ["r²SCAN single point, 3 runs (20 atoms): from 20 s (80 k-points) to 58 s (16 k-points, spin-polarised) on 4 vCPUs (AMD EPYC), summing to 1.8 min.", "r²SCAN single point (20 atoms, 96 k-points): 26 s on 16 vCPUs (Intel Xeon).", "r²SCAN relaxation (20 atoms, 16 k-points, 5 steps): 24 s on 4 vCPUs (AMD EPYC).", "r²SCAN0 relaxation (20 atoms, 18 k-points, 4 steps): 85 s on 16 vCPUs (Intel Xeon).", "r²SCAN single point with band energies (20 atoms, 16 k-points, bands at 44 k-points): 13 s on 16 vCPUs (AMD EPYC).", "r²SCAN single point with band energies (20 atoms, 16 k-points, bands at 4 k-points): 18 s on 4 vCPUs (AMD EPYC).", "r²SCAN0 single point with band energies (20 atoms, 30 k-points, bands at 1 k-point): 55 s on 32 vCPUs (Intel Xeon).", "Together these used 73 vCPU-minutes."]}}